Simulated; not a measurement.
{"formula": "Ca2CoAgN", "space_group": "P4/mmm", "property": "optical response and colour of a metal", "method": {"name": "r²SCAN", "program": "dft", "known_error": "In our tests on 21 metals, its reflectance near 633 nm missed the measured one by 4 percentage points in the median, but by 19 to 28 in copper, TiN and AuAl₂, and in an earlier test by 38 in VN."}, "notes": ["The spectrum is that of independent particles, without local fields or spin–orbit coupling. The free electrons' damping isn't calculated, but taken as 0.1 eV. The transitions between bands are smeared by 0.1 eV, and their lifetimes, which would smooth peaks and dips, are left out.", "A reflectance is a flat surface's at normal incidence, and the colour is that of its mirror reflection in daylight. They and ε are means over polarisations. The film is free-standing and has that mean ε, and the sunlight is AM1.5G. The sphere is far smaller than the wavelength, and a value for a range is a mean over photon energy. The dip is the lowest clear local minimum from 390 to 750 nm, and its place is only rough.", "r²SCAN puts the filled d bands of Ag too high, so any transitions from them begin too low, in a true metal by some tenths of an eV. These are the figures of the magnetic order that is given, and can change much with that order. The plasma energy and colour can be far off if the moments are false.", "The lowest plasmon is taken as the first energy at which ε₁ rises through zero with an ε₂ under 2, or under 5 if that zero is sharp. The strongest peak of energy loss can lie far higher. Over 8 eV ε₁ often grazes zero, so the plasmon can be many eV wide, and another zero could have counted. Its energy hasn't been tested against measurement.", "The remaining notes are on the crystal's structure and ground state.", "r²SCAN can give a metal moments that are too large, or that the real one lacks, and can choose the wrong order.", "r²SCAN puts the magnetic metals Cr, Fe and Co too low in energy beside many of their compounds, so this crystal's energy above the hull may be too high."], "values": {"unscreened_plasma_energy_of_free_electrons_eV": 3.44, "least_unscreened_plasma_energy_over_polarisations_eV": 3.27, "polarisation_of_plasmon_and_onset": "along c", "lowest_plasmon_eV": 8.45, "interband_onset_eV": null, "reflectance_percent": {"450 nm": 44, "550 nm": 43, "633 nm": 44, "650 nm": 44}, "permittivity_at_633_nm": {"ε1": 0.08, "ε2": 12}, "dip_in_reflectance": {"wavelength_nm": 530, "reflectance_percent": 42}, "interband_ε2": {"0.5 eV": 35, "0.75 eV": 16, "1 eV": 13, "1.25 eV": 16, "1.5 eV": 13, "2 eV": 12, "3 eV": 10, "5 eV": 3.6}, "colour_CIELAB": {"L*": 72, "a*": 2, "b*": 0, "C*": 2}, "sunlight_absorbed_by_an_opaque_piece_percent": 51, "daylight_through_a_10_nm_film_percent": 39, "width_of_hyperbolic_range_eV": 0.0, "absorption_of_a_small_sphere_in_water_um2_per_um3": {"400 to 700 nm": 22, "700 to 1350 nm": 9.7}, "mean_interband_ε2_from_800_to_2500_nm": 17}, "structure": {"cell": {"a": 5.062, "c": 3.553}, "sites": [["Ca", "2e", 0, 0.5, 0.5], ["Co", "1a", 0, 0, 0], ["Ag", "1c", 0.5, 0.5, 0], ["N", "1b", 0, 0, 0.5]], "relaxed_in": "r²SCAN", "starting_structure": "a calculated one from the Alexandria database"}, "ground_state": {"method": "r²SCAN", "program": "dft", "energy_above_hull_meV_per_atom": 57, "magnetic_order": "antiferromagnetic"}, "notes_on_the_results": {"notes": ["The free electrons' plasma energy is 3.44 eV (3.3 across c and 3.8 along c). The plasmon is given for light polarised along c, where the crystal conducts best. That polarisation's ε₁ first rises through zero at 1.06 eV, but with an ε₂ of 19 that is too damped to count as a plasmon. The lowest zero that is sharp, or has little loss, is the plasmon at 8.45 eV.", "Up to 8 eV, the mean ε₂ of the transitions between bands has a local peak of 3.4 at 7.5 eV. For light polarised along c, the ε₂ of the transitions between bands is already over 1 at 0.3 eV, the lowest energy that is looked at, so no onset is given. A clear window, in which it stays under 1 just above the plasmon, is looked for only where the plasmon lies under 5 eV.", "At 633 nm, by axis, ε is 3.1 + 9.4i across c and −5.9 + 18i along c. Depending on the polarisation, it reflects 36% across c and 59% along c, a contrast of 23 points.", "The absorption of a small sphere of it in water has no strong, clear peak between 0.5 and 5 eV, but rises to 69 μm² per μm³ by 5 eV. The sphere's plasmon needs ε₁ near −3.5 and a small ε₂.", "From 1.74 eV to 3.00 eV, ε₁ is negative for one polarisation and positive for another, and that is the widest of several such stretches. But to count as hyperbolic it has to be larger in size than ε₂ in both, and no such range is 0.05 eV wide. Within that stretch it comes nearest at 2.00 eV, where ε is 3.4 + 9.7i across c and −7.0 + 17i along c."]}, "run_times": {"this_property": ["r²SCAN single point with independent-particle optics (10 atoms, 490 k-points, 245-point k-mesh for the optics, 146 bands, k·p interpolation between the k-points, spin-polarised): 50 s on 16 vCPUs (AMD EPYC)."]}}